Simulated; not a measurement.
{"formula": "Ba(SeH)F", "space_group": "Amm2", "property": "band gap", "method": {"name": "HSE06, without phonons or spin–orbit coupling, but for the values that name the coupling", "program": "dft", "known_error": "In our tests on 150 semiconductors to which it gave 1 to 4 eV, HSE06 missed the measured gap by 0.3 eV on average, and was up to about 1 eV too narrow in ionic ones."}, "values": {"band_gap_eV": 3.78, "gap_type": "direct", "valence_top_at": "Γ", "conduction_bottom_at": "Γ", "least_direct_gap_eV": 3.78, "band_gap_with_spin_orbit_eV": 3.75}, "structure": {"cell": {"a": 5.07, "b": 4.473, "c": 7.579}, "sites": [["Ba", "2a", 0, 0, 0], ["H", "2b", 0.5, 0, 0.4441], ["Se", "2b", 0.5, 0, 0.6382], ["F", "2a", 0, 0, 0.3323]], "relaxed_in": "r²SCAN", "starting_structure": "a calculated one from the Alexandria database"}, "ground_state": {"method": "r²SCAN", "program": "dft", "energy_above_hull_meV_per_atom": 28, "band_gap_eV": 3.22, "magnetic_order": "none"}, "notes_on_the_results": {"notes": ["The gap with spin–orbit coupling is HSE06's, less the 0.03 eV that the coupling takes from the gap in r²SCAN on this structure."]}, "run_times": {"this_property": ["HSE06 single point with band energies (4 atoms, 84 k-points, bands at 1 k-point): 6 s on 16 vCPUs (Intel Xeon).", "r²SCAN+SOC single point with band energies (4 atoms, 90 k-points, with a search for the band edges over many further k-points): 14 s on 16 vCPUs (Intel Xeon).", "Together these used 5.3 vCPU-minutes.", "Of these, the runs added for a study of the band edges with spin–orbit coupling (methods run: r²SCAN+SOC) used 3.7 vCPU-minutes.", "A calculation may also rest on runs that weren't added for it."]}}